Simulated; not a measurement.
{"formula": "TiNbVIr", "space_group": "F-43m", "property": "Bader charges", "method": {"name": "r²SCAN, with Bader's analysis of the density", "program": "our DFT code", "known_error": "In our tests on over 100 crystals, our DFT code's and VASP's mean charges of an element differed by 0.01 e in the median, and by about 0.3 e at most, in perchlorates, where our DFT code's match a calculation with all the electrons."}, "notes": ["A Bader charge is not an oxidation state: in a salt it's usually smaller, and in an alloy it also counts how the atoms share the space.", "Our own script averages the atoms' charges, and gives any maximum of the density on a bond between two like atoms of a non-metal or metalloid to those atoms.", "Electrons between the atoms, as in an electride, count as an atom's unless the density has a maximum there.", "The values leave out spin–orbit coupling."], "values": {"mean_charges_e": {"Ti": 1.26, "Nb": 0.23, "V": 0.85, "Ir": -2.35}, "mean_basin_volumes_Å3": {"Ti": 9.5, "Nb": 16.0, "V": 10.6, "Ir": 23.6}}, "structure": {"cell": {"a": 6.203}, "sites": [["Ti", "4a", 0, 0, 0], ["Nb", "4c", 0.25, 0.25, 0.25], ["V", "4b", 0.5, 0.5, 0.5], ["Ir", "4d", 0.75, 0.75, 0.75]], "relaxed_in": "r²SCAN", "starting_structure": "a calculated one from the Alexandria database"}, "ground_state": {"method": "r²SCAN", "program": "our DFT code", "energy_above_hull_meV_per_atom": 86, "magnetic_order": "none"}, "run_times": {"this_property": ["Our DFT code, r²SCAN single point with Bader charges (4 atoms, 15×15×15 k-mesh): 13 s on 4 vCPUs (AMD EPYC)."]}}